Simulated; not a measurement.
{"formula": "InGe2NbO8", "space_group": "I-4m2", "property": "electric field gradients and quadrupole couplings", "method": {"name": "r²SCAN", "program": "dft", "known_error": "In our tests on 74 crystals, 83 quadrupole couplings of various elements lay typically 10% from the measured ones, and within 25% four times in five, though small ones can be far off."}, "notes": ["The gradients are for atoms at rest. Vzz is the tensor's principal value of largest size. A coupling is the size of eQVzz/h, for the isotope's tabulated quadrupole moment Q (Stone, IAEA, INDC(NDS)-0833, 2021). A site's number counts its element's sites in the structure's order.", "Spin–orbit coupling is left out, which can move the gradients at and beside In. In our tests it moved some heavy elements' by next to nothing, and Bi's in Bi₂Se₃ by over half.", "The remaining notes are on the crystal's structure and ground state.", "In a wide-gap oxide of Ti, V, Nb, Ta, Mo or W, the gap in r²SCAN is typically 0 to 15% below the measured edge of absorption, by our tests."], "values": {"sites": {"In": {"Vzz_1e21_V_per_m2": 13.4, "asymmetry": 0.0, "Vzz_axis": "along c", "isotope": "115In", "quadrupole_coupling_size_MHz": 250, "highest_NQR_line_MHz": 41.7}, "Ge1": {"Vzz_1e21_V_per_m2": -2.69, "asymmetry": 0.0, "isotope": "73Ge", "quadrupole_coupling_size_MHz": 12.7, "highest_NQR_line_MHz": 2.12}, "Ge2": {"Vzz_1e21_V_per_m2": -9.88, "asymmetry": 0.0, "isotope": "73Ge", "quadrupole_coupling_size_MHz": 46.8, "highest_NQR_line_MHz": 7.8}, "Nb": {"Vzz_1e21_V_per_m2": 5.03, "asymmetry": 0.0, "isotope": "93Nb", "quadrupole_coupling_size_MHz": 38.9, "highest_NQR_line_MHz": 6.48}, "O1": {"Vzz_1e21_V_per_m2": 9.89, "asymmetry": 0.29, "isotope": "17O", "quadrupole_coupling_size_MHz": 6.12, "highest_NQR_line_MHz": 1.81}, "O2": {"Vzz_1e21_V_per_m2": -9.37, "asymmetry": 0.68, "isotope": "17O", "quadrupole_coupling_size_MHz": 5.8, "highest_NQR_line_MHz": 1.62}}}, "structure": {"cell": {"a": 6.615, "c": 6.268}, "sites": [["In", "2a", 0, 0, 0], ["Ge", "2b", 0, 0, 0.5], ["Ge", "2c", 0, 0.5, 0.25], ["Nb", "2d", 0, 0.5, 0.75], ["O", "8i", 0.1987, 0, 0.3167], ["O", "8i", 0.3187, 0, 0.9527]], "relaxed_in": "r²SCAN", "starting_structure": "a calculated one from the Alexandria database"}, "ground_state": {"method": "r²SCAN", "program": "dft", "energy_above_hull_meV_per_atom": 97, "magnetic_order": "none"}, "notes_on_the_results": {"notes": ["By Löwdin's projections, In's p orbital along the axis of Vzz holds 0.35 electrons, and the two across it 0.40 each on average. These counts move charge from anions to cations, so they compare only between sites with like neighbours, and to about 0.03 electron. In our tests an imbalance of under 0.2 electron followed the gradient poorly."]}, "run_times": {"this_property": ["r²SCAN single point with electric field gradients (12 atoms, 256 k-points): 11 s on 4 vCPUs (AMD EPYC).", "r²SCAN single point (12 atoms, 256 k-points): 17 s on 4 vCPUs (AMD EPYC).", "Together these used 1.9 vCPU-minutes."]}}